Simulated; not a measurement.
{"material": "amorphous SiO₂/largely crystalline HfO₂ with an oxide layer of 50% Be and 50% Nb, at 10.9×10¹⁴ cations/cm²", "family": "thinner and thicker dipole layers between amorphous silica and largely crystalline hafnia", "design": {"dopant": "Nb", "codopant": "Be", "share": 50, "cations": 12}, "added_cations_1e14_per_cm2": {"Be": 5.44, "Nb": 5.44}, "method": "Learned potentials made this structure. NEP89 quenched the two films, and PET-MAD relaxed them, and then, with every mass set to 25 u, melted the middle of the stack at 5000 K, held it at 3200 K for 4.5 ps, cooled it to 1400 K in 9 ps and then to 100 K, and relaxed it. r²SCAN at 500 eV (PAW, Γ point, dipole correction) then relaxed it for up to 12 steps, towards 0.12 eV/Å. Atoms tagged 0 stayed where the potentials put them, and those tagged 2 moved as one body. The undoped stacks' and crystalline oxides' values were calculated beforehand in the DFT code, with the same PAW files. A threshold shift is the vacuum step of a blank, which is the same stack with a layer of HfO₂, less this stack's. The blank's layer has as many cations as this one. What HSE06 adds to the blank is taken from a blank with eight. No cell was tested for whether bonds still join the silica to the hafnia.", "check_against_measurements": "At this dose the method failed its check. With La, Al and Y, mean shifts from the blank were 0.37 V off, where predicting no shift gives 0.29, though the three came out in the measured order. From the stack with no layer, which wasn't the check's zero, they were 0.20 V off. The measured values were interpolated or scaled from other doses, and the other elements and quantities are unchecked at this one. No measured shift was compared for Be. No measured shift was compared for Nb.", "limits": "There is no silicon channel, gate metal or fixed charge, and the layer was put at the interface by hand. The potentials have no explicit long-range electrostatics. PET-MAD's energies favour large dipoles more than r²SCAN's do, so it probably exaggerates differences between layers. The slab's free faces can set its gap. The melt's height is fixed by an assumed volume for each oxide, which the added thickness mostly repeats.", "note": "This is one small glass. Its step scatters from glass to glass by 0.6 to 1.2 V, depending on the layer, so only the mean of many is a prediction. A state's shares are as the DFT code divides it among the atoms, and another division would give other shares.", "zero_of_the_shifts": "The blank only adds HfO₂ to HfO₂, which should shift nothing, yet its vacuum step lies 0.41 ± 0.05 V from that of the stack with no layer, for an unknown cause. So the zero of these shifts is unsure by about that much, and those from the blank were mostly more negative than the measured ones. This layer's mean shift is negative from the blank and positive from the stack with no layer, so the calculation doesn't show which way it moves a threshold.", "threshold_shift_of_all_cells_V": {"mean": -0.128, "standard_error": 0.07, "cells": 126, "mean_from_the_stack_with_no_layer": 0.292}, "r2SCAN": {"vacuum_step_hafnia_less_silica_eV": -1.004, "slab_gap_eV": 2.893, "highest_filled_state_shares": {"O": 0.94, "Si": 0.0, "Hf": 0.04, "Nb": 0.01, "Be": 0.02}, "lowest_empty_state_shares": {"O": 0.32, "Si": 0.0, "Hf": 0.03, "Nb": 0.64, "Be": 0.01}, "threshold_shift_V": -0.806, "largest_force_left_eV_per_angstrom": 0.087, "dopants": {"Be": {"effective_coordination_number": 3.46, "oxygen_bond_angstrom": 1.59, "share_of_its_oxygens_on_Si": 0.3, "share_of_its_oxygens_on_Hf": 0.5}, "Nb": {"effective_coordination_number": 4.61, "oxygen_bond_angstrom": 1.928, "share_of_its_oxygens_on_Si": 0.23, "share_of_its_oxygens_on_Hf": 0.5}}, "Si_O_Si_bridges": 44, "oxygens_on_one_Si": 8, "O_O_bonds": 0}, "structure_from_the_learned_potentials": {"cell_angstrom": [10.5, 10.5, 30.0], "elements": "O Si Si Si O O O Si O O O Si Si O Si O Si Si Si O Si O O Si O O O Si Si O O O O O Si O O Si O O Si O O O O Si O O Si O O O O Si O Si O O O Si Si O O Si O O O O O O O O Hf O O Hf O O O O Hf O O Hf Hf O Hf O O O Hf O Hf O O O O O Hf O Hf O O O Hf O O Hf O O Hf Hf O O Hf O O O O Hf Hf O O O O Hf O Hf O O Hf O O O Hf O O O Hf O Hf O O Hf Nb Nb O O O Be Nb O O O O Be Nb Be O Nb O O O O O Be O O O O O Be O Be Nb O O", "tags": "111000111110010001101110010110011100010110000011001010110000011100100001212122111212211222111112212121112212111121222211221111222212112222221121111111111111111111111111111111111", "positions_angstrom": [[2.531, 0.922, 13.562], [4.818, 2.861, 11.001], [6.677, 6.954, 9.206], [1.159, 3.825, 6.096], [6.919, 7.622, 6.112], [6.469, 1.469, 6.333], [2.436, 5.265, 11.696], [1.048, 4.488, 11.563], [7.512, 0.611, 11.333], [8.077, 2.966, 10.062], [0.851, 9.804, 11.035], [8.874, 3.632, 6.422], [10.361, 4.846, 8.597], [10.336, 0.788, 13.008], [3.841, 4.795, 5.9], [1.033, 4.197, 7.683], [7.846, 0.888, 7.011], [8.218, 1.34, 10.036], [3.923, 0.213, 10.153], [4.77, 3.497, 5.501], [7.434, 4.333, 10.698], [6.438, 8.804, 12.376], [0.765, 9.195, 13.722], [8.081, 8.376, 6.996], [1.217, 0.791, 8.333], [8.096, 5.16, 11.897], [1.856, 8.238, 7.514], [10.498, 9.784, 12.403], [0.416, 10.481, 9.56], [8.982, 2.022, 6.715], [10.392, 9.069, 8.966], [6.084, 3.746, 11.366], [5.745, 7.419, 10.414], [4.266, 7.243, 12.572], [2.26, 1.358, 7.23], [3.602, 4.779, 7.499], [3.718, 9.927, 8.724], [9.08, 4.688, 13.08], [2.317, 4.683, 5.308], [0.229, 4.317, 10.125], [2.552, 1.839, 12.248], [7.567, 8.204, 8.555], [1.594, 2.268, 6.082], [10.159, 4.002, 5.47], [4.715, 6.122, 5.578], [6.066, 3.047, 6.384], [3.945, 2.672, 12.336], [5.064, 1.408, 10.24], [0.318, 7.854, 7.989], [0.245, 6.421, 8.763], [9.806, 1.036, 10.059], [8.157, 9.908, 6.455], [1.259, 2.887, 12.164], [4.162, 3.597, 8.442], [0.068, 5.187, 12.629], [5.146, 8.259, 11.613], [7.372, 3.883, 5.86], [3.384, 2.216, 8.043], [7.768, 0.681, 8.596], [3.17, 9.232, 7.347], [5.41, 7.195, 6.588], [3.986, 3.83, 9.99], [7.351, 5.53, 9.589], [7.539, 9.972, 12.516], [5.585, 6.609, 8.103], [2.811, 0.039, 6.454], [2.648, 1.039, 10.801], [9.612, 7.793, 6.868], [8.996, 4.578, 7.744], [4.389, 8.449, 6.656], [5.712, 3.369, 7.956], [4.25, 9.517, 11.182], [4.236, 0.028, 24.264], [2.482, 7.473, 18.839], [5.709, 0.029, 22.879], [3.179, 10.357, 20.633], [2.944, 8.785, 24.636], [8.229, 7.027, 22.684], [4.586, 5.328, 17.383], [7.232, 8.825, 21.131], [0.496, 1.782, 19.365], [8.232, 3.528, 22.685], [6.402, 0.362, 19.357], [4.237, 3.528, 24.266], [6.821, 5.281, 23.17], [1.024, 5.728, 15.572], [0.39, 5.806, 19.476], [5.704, 7.029, 22.876], [0.138, 1.778, 24.687], [0.137, 8.779, 24.689], [2.852, 1.721, 17.143], [10.043, 7.54, 19.82], [8.494, 3.592, 20.596], [9.514, 1.777, 20.795], [1.811, 5.502, 20.946], [2.983, 0.029, 22.678], [5.384, 8.777, 24.692], [4.481, 8.779, 20.182], [9.488, 3.528, 24.267], [10.185, 3.606, 19.162], [1.57, 5.283, 23.165], [5.96, 7.842, 15.255], [9.455, 5.352, 20.831], [9.223, 7.625, 16.203], [1.574, 1.78, 23.163], [0.453, 7.032, 22.874], [6.501, 6.947, 19.077], [6.824, 1.778, 23.172], [6.974, 5.195, 20.962], [4.412, 1.45, 20.893], [6.034, 8.962, 18.763], [8.183, 7.083, 20.454], [5.708, 3.529, 22.879], [1.833, 5.191, 17.967], [1.573, 8.781, 23.162], [0.458, 0.03, 22.873], [0.135, 5.28, 24.689], [5.382, 5.28, 24.692], [9.076, 3.105, 13.135], [3.525, 3.256, 20.517], [9.486, 7.029, 24.266], [8.235, 0.022, 22.686], [4.283, 5.284, 20.314], [9.532, 3.786, 16.503], [7.062, 1.919, 21.039], [8.183, 0.158, 20.423], [2.981, 3.531, 22.682], [9.491, 0.026, 24.265], [8.195, 5.281, 24.64], [8.198, 1.781, 24.641], [9.289, 9.235, 17.395], [2.941, 5.285, 24.636], [2.544, 2.716, 18.879], [2.659, 0.046, 18.625], [6.822, 8.779, 23.169], [2.977, 7.038, 22.68], [0.456, 3.531, 22.874], [2.945, 1.782, 24.635], [4.234, 7.03, 24.264], [5.385, 1.778, 24.692], [3.28, 7.041, 20.657], [0.847, 1.809, 17.217], [8.195, 8.778, 24.642], [5.892, 4.98, 19.019], [4.289, 7.521, 14.634], [9.765, 5.834, 15.985], [2.993, 3.382, 16.094], [2.015, 8.755, 21.107], [4.646, 9.192, 17.28], [0.034, 2.712, 16.185], [0.655, 0.287, 14.875], [7.079, 10.478, 14.035], [8.977, 9.22, 12.349], [0.464, 2.224, 14.779], [0.818, 8.906, 17.285], [9.1, 4.148, 17.969], [2.604, 8.786, 17.556], [5.79, 1.701, 20.075], [7.674, 3.95, 18.722], [5.932, 9.963, 15.5], [9.639, 10.492, 15.815], [9.453, 5.73, 17.939], [2.366, 0.036, 15.883], [4.706, 0.915, 15.694], [1.803, 1.608, 20.979], [3.476, 0.286, 14.668], [9.716, 0.245, 18.887], [8.707, 5.475, 14.444], [7.154, 9.806, 16.86], [8.093, 8.862, 18.976], [3.616, 5.709, 14.325], [3.335, 5.836, 12.747], [3.046, 7.457, 16.116], [10.351, 2.337, 13.28], [2.901, 5.208, 16.516], [4.174, 9.397, 14.311], [5.223, 3.076, 19.377]]}, "structure_after_r2SCAN": {"cell_angstrom": [10.5, 10.5, 30.0], "elements": "O Si Si Si O O O Si O O O Si Si O Si O Si Si Si O Si O O Si O O O Si Si O O O O O Si O O Si O O Si O O O O Si O O Si O O O O Si O Si O O O Si Si O O Si O O O O O O O O Hf O O Hf O O O O Hf O O Hf Hf O Hf O O O Hf O Hf O O O O O Hf O Hf O O O Hf O O Hf O O Hf Hf O O Hf O O O O Hf Hf O O O O Hf O Hf O O Hf O O O Hf O O O Hf O Hf O O Hf Nb Nb O O O Be Nb O O O O Be Nb Be O Nb O O O O O Be O O O O O Be O Be Nb O O", "tags": "111000111110010001101110010110011100010110000011001010110000011100100001212122111212211222111112212121112212111121222211221111222212112222221121111111111111111111111111111111111", "positions_angstrom": [[2.661, 0.989, 13.515], [4.9, 2.901, 10.966], [6.69, 6.954, 9.193], [1.159, 3.825, 6.096], [6.919, 7.622, 6.112], [6.469, 1.469, 6.333], [2.537, 5.364, 11.682], [1.152, 4.574, 11.531], [7.543, 0.681, 11.315], [8.152, 2.998, 10.015], [0.938, 9.838, 11.008], [8.874, 3.632, 6.422], [10.361, 4.846, 8.597], [10.492, 0.888, 12.963], [3.841, 4.795, 5.9], [1.033, 4.197, 7.683], [7.846, 0.888, 7.011], [8.253, 1.369, 10.01], [3.977, 0.274, 10.11], [4.77, 3.497, 5.501], [7.515, 4.36, 10.67], [6.562, 8.849, 12.309], [0.879, 9.301, 13.722], [8.081, 8.376, 6.996], [1.217, 0.791, 8.333], [8.188, 5.205, 11.848], [1.856, 8.238, 7.514], [10.609, 9.871, 12.398], [0.432, 10.477, 9.552], [8.982, 2.022, 6.715], [10.392, 9.069, 8.966], [6.169, 3.773, 11.333], [5.77, 7.421, 10.403], [4.334, 7.377, 12.536], [2.26, 1.358, 7.23], [3.602, 4.779, 7.499], [3.718, 9.927, 8.724], [9.19, 4.779, 13.04], [2.317, 4.683, 5.308], [0.289, 4.345, 10.121], [2.652, 1.914, 12.211], [7.567, 8.204, 8.555], [1.594, 2.268, 6.082], [10.159, 4.002, 5.47], [4.715, 6.122, 5.578], [6.066, 3.047, 6.384], [4.06, 2.712, 12.316], [5.126, 1.465, 10.17], [0.318, 7.854, 7.989], [0.245, 6.421, 8.763], [9.828, 1.033, 10.048], [8.157, 9.908, 6.455], [1.382, 2.98, 12.128], [4.162, 3.597, 8.442], [0.168, 5.294, 12.578], [5.241, 8.344, 11.57], [7.372, 3.883, 5.86], [3.384, 2.216, 8.043], [7.768, 0.681, 8.596], [3.17, 9.232, 7.347], [5.41, 7.195, 6.588], [4.022, 3.861, 9.988], [7.391, 5.546, 9.558], [7.634, 10.04, 12.484], [5.585, 6.609, 8.103], [2.811, 0.039, 6.454], [2.719, 1.107, 10.772], [9.612, 7.793, 6.868], [8.996, 4.578, 7.744], [4.389, 8.449, 6.656], [5.712, 3.369, 7.956], [4.368, 9.613, 11.15], [4.531, 0.233, 24.148], [2.643, 7.687, 18.759], [6.003, 0.234, 22.763], [3.447, 10.574, 20.53], [3.238, 8.991, 24.52], [8.523, 7.232, 22.569], [4.83, 5.493, 17.255], [7.471, 9.021, 21.015], [0.762, 1.958, 19.251], [8.526, 3.733, 22.57], [6.666, 0.562, 19.252], [4.531, 3.734, 24.151], [7.115, 5.486, 23.055], [1.23, 5.928, 15.469], [0.66, 6.012, 19.362], [5.998, 7.235, 22.761], [0.432, 1.983, 24.571], [0.431, 8.985, 24.574], [3.119, 1.909, 17.024], [10.308, 7.751, 19.693], [8.777, 3.787, 20.482], [9.796, 1.968, 20.683], [2.087, 5.707, 20.833], [3.278, 0.235, 22.562], [5.679, 8.982, 24.576], [4.726, 8.976, 20.054], [9.783, 3.733, 24.151], [10.463, 3.792, 19.053], [1.864, 5.488, 23.049], [6.161, 7.996, 15.222], [9.736, 5.555, 20.718], [9.415, 7.79, 16.128], [1.868, 1.986, 23.048], [0.747, 7.237, 22.758], [6.767, 7.142, 18.95], [7.118, 1.984, 23.056], [7.251, 5.401, 20.842], [4.696, 1.653, 20.78], [6.297, 9.149, 18.686], [8.452, 7.276, 20.347], [6.003, 3.735, 22.764], [2.09, 5.377, 17.869], [1.867, 8.986, 23.046], [0.752, 0.236, 22.757], [0.429, 5.485, 24.574], [5.676, 5.485, 24.577], [9.207, 3.197, 13.099], [3.804, 3.459, 20.398], [9.781, 7.234, 24.151], [8.529, 0.228, 22.57], [4.554, 5.499, 20.173], [9.782, 3.961, 16.406], [7.344, 2.126, 20.921], [8.456, 0.348, 20.31], [3.276, 3.736, 22.567], [9.786, 0.232, 24.15], [8.489, 5.486, 24.524], [8.492, 1.986, 24.526], [9.508, 9.406, 17.297], [3.236, 5.49, 24.52], [2.842, 2.901, 18.754], [2.853, 0.229, 18.533], [7.116, 8.984, 23.054], [3.271, 7.244, 22.565], [0.75, 3.736, 22.758], [3.239, 1.987, 24.519], [4.528, 7.236, 24.149], [5.679, 1.984, 24.577], [3.539, 7.244, 20.546], [1.098, 1.992, 17.112], [8.489, 8.984, 24.527], [6.166, 5.178, 18.892], [4.501, 7.661, 14.582], [9.974, 6.004, 15.878], [3.188, 3.548, 15.957], [2.296, 8.971, 21.003], [4.864, 9.402, 17.2], [0.266, 2.874, 16.095], [0.844, 0.418, 14.846], [7.19, 10.565, 13.979], [9.085, 9.324, 12.324], [0.654, 2.351, 14.693], [1.041, 9.1, 17.089], [9.384, 4.333, 17.874], [2.808, 8.994, 17.472], [6.069, 1.905, 19.968], [7.955, 4.153, 18.609], [6.086, 10.114, 15.492], [9.794, 10.711, 15.759], [9.728, 5.91, 17.834], [2.581, 0.184, 15.825], [4.87, 1.099, 15.628], [2.087, 1.82, 20.864], [3.653, 0.414, 14.618], [9.991, 0.411, 18.79], [8.836, 5.594, 14.39], [7.379, 9.961, 16.787], [8.349, 9.06, 18.903], [3.779, 5.851, 14.286], [3.429, 5.978, 12.727], [3.298, 7.618, 16.072], [10.487, 2.435, 13.238], [3.14, 5.371, 16.406], [4.363, 9.536, 14.269], [5.51, 3.281, 19.276]]}, "run_times": ["melt and quench of 2 cells with the learned potential PET-MAD, 64 runs (177 atoms): 2,100 to 5,420 s each on 4 vCPUs (AMD EPYC, Intel Xeon).", "r²SCAN relaxation, 127 runs (177 atoms): 115 to 738 s each on 16 vCPUs (AMD EPYC, Intel Xeon).", "HSE06 single point, 4 runs (177 atoms): 435 to 541 s each on 16 vCPUs (AMD EPYC)."]}